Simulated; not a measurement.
{"what": "The passage of one Rh atom through monolayer h-BN with no defect.", "series": ["Metals through monolayer h-BN with no defect (the metal changes)", "Rh through monolayer h-BN with no defect, under biaxial tension (the strain changes)", "Rh through openings in monolayer h-BN (the opening changes)", "Rh through sheets with no defect (the sheet changes)"], "method": "Plane-wave PAW DFT in our DFT code, with a smooth cutoff about 510 eV, Gaussian smearing of 0.01 eV, a dipole correction and a search for lower electronic states at each minimum and top. Structures, and every value that names no other method, are from r²SCAN+rVV10 on Γ alone, at its own lattice constant. The values of HSE06+rVV10, rev-vdW-DF2, RPBE are single points at those structures, and not their own minima or saddles. HSE06's rVV10 has our DFT code's own fitted damping. RPBE has no dispersion. The periodic cell is neutral, with one guest, and the sheet free-standing, with no substrate, metal film or field. Energies are static, with no zero-point or thermal terms, and with collinear spin and no spin–orbit coupling.", "search": "The learned potential PET-MAD-S 1.6 proposed the structures: it dropped the atom on up to ten spots of each face (or of one, where they're alike) and put it at 16 random places in the sheet, all within 2.3 Å of the cell's middle, and relaxed 5 ways through, of which 1 had its minima relaxed in DFT. The minima and tops given here were then relaxed in r²SCAN+rVV10, with every atom free and the cell fixed, the tops by a climbing elastic band. The atom was also dropped on any of the usual sites that those lacked in r²SCAN+rVV10 itself. The path is the lowest over all those hops, which may be joined through copies by symmetry. Hops that looked far lower than the highest weren't climbed. No path was tried on which the atom stays behind in place of one of the sheet's, so a lower route may exist.", "lab_check": "The barriers are unchecked, as we found no measured one for a metal's passage through a known opening. Against related measurements, mostly on supported sheets or bulk crystals, r²SCAN+rVV10 missed two of our marks. Taking a top under the free atom's energy plus 0.3 eV as passable, it gave 4 of 5 reported outcomes (3 of them inferred with DFT's help), but not the only one that was blocked, Au at bilayer silica. For K on graphene it gave a binding 46% (0.46 eV) stronger, and a height just over 7% lower, than those on graphite, against marks of 25% and 7%. It met our marks on 6 bond lengths in graphene's holes (1.2% off on average; 4 are EXAFS fits of N-doped carbon powders) and on adatoms' sites and magnetism (5 of 6 right, but not Co's site).", "known_errors": "The search can miss a lower path or minimum. A second one, with other random starts and twice the effort, moved 5 of 58 random cases' barriers by over 0.1 eV: one down by 0.4 eV (53%), and four up by 8 to 14%. Another learned potential led DFT to a barrier over 0.1 eV lower in 2 of 27 (by 4 to 5%), and to such a deeper minimum in 1 of 28 (by 7% of its binding). Cells about twice as large moved 10 barriers by 0.05 eV on average (1.5% of their mean, but 45% of the smallest), and their binding energies by up to 7%, though the cases that depend most on the k-mesh weren't among them. In 4 cases VASP, on the same structures, differed by up to 0.02 eV in the barrier (at most 8%) and up to 0.13 eV in the binding energy (29% of that one).", "definitions": "A minimum counts if the guest has pulled none of the sheet's atoms from its place, or else only where no other was found. A landing is the lowest such one that an atom dropped from that side relaxed into, which can lie within the sheet, or at which the proposed paths stopped at over 0.5 Å from the middle on that side, if the way from there has the same top. A barrier is the path's top over that landing, so it leaves out the energy to get away again afterwards. The binding energy is the free atom's and the empty sheet's, less that of the deepest minimum that counts, which needn't lie on the path. A height is over the sheet's middle plane, as that lies about the atom. The solid metal is fcc Rh.", "empty_sheet": {"cell": "B36N36", "unstrained_lattice_constant_A": 2.499, "faces_are_alike": true, "widest_straight_channel_radius_to_the_nuclei_A": 1.44, "buckling_A": 0.01, "cell_moment_muB": {"r²SCAN+rVV10": 0.0, "HSE06+rVV10": 0.0, "rev-vdW-DF2": 0.0, "RPBE": 0.0}, "highest_filled_and_lowest_empty_level_from_the_upper_vacuum_eV": {"r²SCAN+rVV10": [-6.04, -0.84], "HSE06+rVV10": [-6.58, -1.03]}}, "free_atom_moment_muB": {"r²SCAN+rVV10": 3.0, "HSE06+rVV10": 3.0, "rev-vdW-DF2": 3.0, "RPBE": 3.0}, "energies": {"barrier_from_above_eV": {"r²SCAN+rVV10": 5.73, "HSE06+rVV10": 6.37, "rev-vdW-DF2": 5.38, "RPBE": 5.19}, "binding_energy_eV": {"r²SCAN+rVV10": 1.0, "HSE06+rVV10": 0.95, "rev-vdW-DF2": 1.33, "RPBE": 0.59}, "top_over_the_free_atom_eV": {"r²SCAN+rVV10": 4.73, "HSE06+rVV10": 5.41, "rev-vdW-DF2": 4.06, "RPBE": 4.6}, "deepest_minimum_over_the_solid_metal_eV": {"r²SCAN+rVV10": 4.79}, "top_over_the_solid_metal_eV": {"r²SCAN+rVV10": 10.52}}, "agreement": {"barrier_from_above": "The 4 functionals span 1.18 eV (21% of r²SCAN+rVV10's value), and agree on the sign.", "binding_energy": "The 4 functionals span 0.74 eV (74% of r²SCAN+rVV10's value), and agree on the sign.", "top_over_the_free_atom": "The 4 functionals span 1.35 eV (29% of r²SCAN+rVV10's value), and agree on the sign."}, "rates": {"about": "log₁₀ of the passages a second of an atom at the upper landing, by Arrhenius's law with an assumed, and not calculated, attempt frequency of 10¹³ per second. It leaves out getting away on the far side, and the atom's leaving by easier ways.", "at_100_C": {"r²SCAN+rVV10": -64.4, "HSE06+rVV10": -73.0, "rev-vdW-DF2": -59.7, "RPBE": -57.1, "spread_in_decades": 15.9}, "at_400_C": {"r²SCAN+rVV10": -29.9, "HSE06+rVV10": -34.7, "rev-vdW-DF2": -27.3, "RPBE": -25.9, "spread_in_decades": 8.8}}, "landing_from_above": {"height_A": 1.97, "nearest_neighbours_A": {"N": [2.12], "B": [2.27, 2.28]}, "guest_hirshfeld_moment_muB": 0.94, "guest_bader_charge_e": 0.12, "largest_move_of_a_sheet_atom_A": 0.11, "cell_moment_muB": {"r²SCAN+rVV10": 1.0, "HSE06+rVV10": 1.0, "rev-vdW-DF2": 1.0, "RPBE": 1.0}, "highest_filled_and_lowest_empty_level_from_the_upper_vacuum_eV": {"r²SCAN+rVV10": [-4.16, -3.01], "HSE06+rVV10": [-4.91, -2.37]}}, "top_of_the_path": {"height_A": 0.19, "nearest_neighbours_A": {"B": [1.93, 1.99], "N": [1.93, 2.11]}, "guest_hirshfeld_moment_muB": 0.7, "guest_bader_charge_e": 0.06, "sheet_bonds_opened": ["B–N from 1.44 to 3.47 Å", "B–N from 1.44 to 3.05 Å"], "largest_move_of_a_sheet_atom_A": 2.12, "cell_moment_muB": {"r²SCAN+rVV10": 1.0, "HSE06+rVV10": 1.0, "rev-vdW-DF2": 1.0, "RPBE": 1.0}, "highest_filled_and_lowest_empty_level_from_the_upper_vacuum_eV": {"r²SCAN+rVV10": [-5.01, -3.96], "HSE06+rVV10": [-5.63, -3.37]}, "energy_of_bending_the_sheet_alone_eV": 11.17}, "path": {"about": "From above to below, in r²SCAN+rVV10. Energies count from the landing from above, and the images' include the smearing's entropy.", "steps": [{"minimum_eV": 0.0, "height_A": 1.97, "nearest_neighbours_A": {"N": [2.12], "B": [2.27, 2.28]}}, {"hop": "climbed", "top_eV": 5.73, "images_height_A": [1.97, 2.0, 1.75, 1.26, 0.19, -1.31, -1.83, -1.94, -1.97], "images_eV": [0.0, 0.12, 4.03, 4.48, 5.73, 4.59, 0.83, 0.08, 0.0], "images_cell_moment_muB": [1.0, 1.0, 1.0, 1.0, 1.0, 1.0, 1.0, 1.0, 1.0]}, {"minimum_eV": 0.0, "height_A": -1.97, "nearest_neighbours_A": {"N": [2.12], "B": [2.27, 2.28]}}]}, "structures": {"about": "Cartesian positions in Å, from r²SCAN+rVV10, of the guest and of 24 of the sheet's atoms about its way.", "cell": [[14.996, 0.0, 0.0], [-7.498, 12.987, 0.0], [0.0, 0.0, 14.0]], "empty": ["B 0.00 1.44 0.00", "N 1.25 0.72 0.00", "B -1.25 3.61 0.00", "N 0.00 2.89 0.00", "N -1.25 5.05 0.00", "B 1.25 -0.72 0.00", "N 2.50 -1.44 0.00", "B 2.50 1.44 0.00", "N 3.75 0.72 0.00", "B 1.25 3.61 0.00", "N 2.50 2.89 0.00", "N 1.25 5.05 0.00", "B 3.75 -0.72 0.00", "N -3.75 0.72 0.00", "B -2.50 -2.89 0.00", "B -3.75 -0.72 0.00", "N -2.50 -1.44 0.00", "B -2.50 1.44 0.00", "N -1.25 0.72 0.00", "B -3.75 3.61 -0.01", "N -2.50 2.89 0.00", "B 0.00 -2.89 0.00", "B -1.25 -0.72 0.00", "N 0.00 -1.44 0.00"], "landing_from_above": ["Rh -0.72 0.43 2.00", "B 0.01 1.46 0.11", "N 1.26 0.72 0.03", "B -1.25 3.61 0.00", "N 0.00 2.90 0.03", "N -1.25 5.06 -0.01", "B 1.26 -0.73 0.01", "N 2.51 -1.45 -0.02", "B 2.50 1.44 0.02", "N 3.75 0.72 0.00", "B 1.25 3.61 0.02", "N 2.50 2.89 0.03", "N 1.25 5.06 0.00", "B 3.75 -0.72 -0.02", "N -3.76 0.72 0.00", "B -2.50 -2.89 0.02", "B -3.75 -0.73 0.01", "N -2.51 -1.45 0.03", "B -2.52 1.45 0.00", "N -1.26 0.73 -0.02", "B -3.75 3.61 -0.01", "N -2.50 2.89 0.00", "B 0.00 -2.89 0.01", "B -1.26 -0.73 0.11", "N 0.01 -1.45 0.02"], "top_of_the_path": ["Rh -0.72 1.66 0.59", "B 0.25 0.63 1.90", "N 1.50 0.52 1.28", "B -1.29 3.69 -0.72", "N -0.04 2.98 -0.64", "N -1.28 5.13 -0.64", "B 1.35 -0.86 0.70", "N 2.54 -1.48 0.23", "B 2.52 1.42 0.62", "N 3.75 0.72 0.32", "B 1.19 3.60 -0.20", "N 2.40 2.84 0.26", "N 1.22 5.06 -0.23", "B 3.78 -0.73 0.20", "N -3.72 0.80 0.05", "B -2.49 -2.86 0.28", "B -3.70 -0.65 0.27", "N -2.47 -1.42 0.53", "B -2.59 1.68 -0.08", "N -1.01 0.14 2.03", "B -3.82 3.67 -0.63", "N -2.58 2.96 -0.73", "B 0.02 -2.91 0.22", "B -1.19 -0.89 1.03", "N 0.07 -1.53 0.62"]}, "run_times": ["relaxation with r²SCAN+rVV10 in our DFT code (2 atoms): 4 s on 8 vCPUs (AMD EPYC).", "starting structures, relaxed by the learned potential PET-MAD-S 1.6 (72 atoms): 69 s on 4 vCPUs (AMD EPYC).", "r²SCAN+rVV10 relaxations in our DFT code, with searches for lower electronic states, 7 runs (72 to 73 atoms): 25 to 342 s each on 16 vCPUs (AMD EPYC, Intel Xeon).", "a search for resting places and paths, by the learned potential PET-MAD-S 1.6 (73 atoms): 1,096 s on 8 vCPUs (AMD EPYC).", "r²SCAN+rVV10 climbing elastic band in our DFT code, with a search for lower electronic states at its top (73 atoms): 661 s on 16 vCPUs (AMD EPYC).", "single points in our DFT code, with searches for lower electronic states, by r²SCAN+rVV10, rev-vdW-DF2, RPBE, 4 runs (1 to 73 atoms): 53 to 86 s each on 16 vCPUs (AMD EPYC).", "HSE06+rVV10 single point in our DFT code, started from r²SCAN+rVV10's, with searches for lower electronic states, 4 runs (1 to 73 atoms): 14 to 30 s each on one H200.", "single points in our DFT code, with searches for lower electronic states, by r²SCAN+rVV10 (72 atoms): 38 s on 16 vCPUs (AMD EPYC).", "r²SCAN+rVV10 relaxation of the solid metal in our DFT code (1 atoms): 10 s on 8 vCPUs (AMD EPYC)."]}